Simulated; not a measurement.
{"formula": "Pd2ZrTe3", "space_group": "P2_1/m", "property": "band gap", "method": {"name": "HSE06, without phonons or spin–orbit coupling", "program": "dft", "known_error": "In our tests HSE06 closed several narrow gaps, of up to 0.3 eV, and an optical one of 0.75 eV. A zero can also be false where the real crystal has a lower symmetry."}, "notes": ["The calculation keeps the crystal's symmetry, so it could miss a gap that needs orbitals or charges to order, or atoms to pair."], "values": {"band_gap_eV": 0.0, "band_gap_with_spin_orbit_eV": null}, "structure": {"cell": {"a": 7.452, "b": 4.02, "c": 10.548, "beta": 102.65}, "sites": [["Pd", "2e", 0.0608, 0.25, 0.4282], ["Pd", "2e", 0.5927, 0.25, 0.0878], ["Zr", "2e", 0.205, 0.25, 0.7055], ["Te", "2e", 0.5842, 0.25, 0.8307], ["Te", "2e", 0.7066, 0.25, 0.488], ["Te", "2e", 0.9678, 0.25, 0.1638]], "relaxed_in": "r²SCAN+rVV10", "starting_structure": "a calculated one from the Alexandria database"}, "ground_state": {"method": "r²SCAN+rVV10", "program": "dft", "energy_above_hull_meV_per_atom": 50, "band_gap_eV": 0.0, "band_gap_with_spin_orbit_eV": 0.0, "magnetic_order": "none"}, "notes_on_the_results": {"notes": ["HSE06 with spin–orbit coupling wasn't run, since so plain a metal would have no gap with it either."]}, "run_times": {"this_property": ["HSE06 single point with band energies (12 atoms, 48 k-points, bands at 9 k-points): 61 s on 16 vCPUs (Intel Xeon).", "HSE06 single point (12 atoms, 48 k-points): 42 s on 16 vCPUs (Intel Xeon).", "Together these used 27 vCPU-minutes."]}}